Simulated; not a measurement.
{"series": "Ions by the loss of F from HfCpₙF2, in the gas", "what_changes": "the number of Cp ligands, n", "about": "These values are gathered from the members' own records, and the series may have further members that aren't given here. A pair of members is compared in the methods that have both. The methods disagree on it if two put it in opposite orders, each by more than any stated margin, and it's otherwise too close to tell if one is within that margin. Signs are counted likewise. A percentage is null where the mean size is within the margin. Agreement between methods doesn't show that they're right.", "quantities": [{"quantity": "the threshold at 0 K of dissociative attachment, with the electron on what is lost, in eV", "methods_and_checks": ["A threshold is the least energy that an electron has to bring for the parts at rest, with no barrier or resonance calculated, and a negative one means that the step gives out energy. Single points in PySCF, in a triple-zeta basis with diffuse functions (quadruple zeta for CCSD(T)), on ωB97X-D3(BJ) structures, with a shared spin–orbit shift and, unless the value is vertical, zero-point energy. A member may never have been made. Each ion has the lowest form that any start reached. Other isomers weren't searched for, and may lie lower. Thresholds of attachment aren't checked against measurements."], "members": [{"member": "e⁻ + HfF2 → HfF + F⁻", "ωB97M-V": 3.37, "PBE0-D3(BJ)": 3.36, "r²SCAN-D4": 3.57, "B2GP-PLYP-D3(BJ)": 3.4, "CCSD(T)": 3.46}, {"member": "e⁻ + HfCpF2 → HfCpF + F⁻", "note": "In ωB97M-V, HfCpF is a mixture of spins (⟨S²⟩ is 0.41, against 0.00 for a pure singlet), and no energy is corrected for that.", "ωB97M-V": 3.35, "PBE0-D3(BJ)": 3.46, "r²SCAN-D4": 3.62, "B2GP-PLYP-D3(BJ)": 3.44, "CCSD(T)": 3.43}, {"member": "e⁻ + HfCp2F2 → HfCp2F + F⁻", "ωB97M-V": 2.94, "PBE0-D3(BJ)": 2.85, "r²SCAN-D4": 2.96, "B2GP-PLYP-D3(BJ)": 2.92}], "agreement": {"margin": 0.05, "all methods": {"on_each_member's_sign": {"agree": 3, "disagree": 0}, "on_each_pair's_order": {"agree": 2, "disagree": 0, "too_close_to_tell": 1}}, "PBE0-D3(BJ) against ωB97M-V": {"on_each_member's_sign": {"agree": 3, "disagree": 0}, "on_each_pair's_order": {"agree": 2, "disagree": 0, "too_close_to_tell": 1}, "mean_difference": 0.00333, "mean_absolute_difference_as_percent_of_the_mean_size": 2.2, "mean_absolute_difference_in_changes_between_members_as_percent_of_their_mean_size": 46.5}, "r²SCAN-D4 against ωB97M-V": {"on_each_member's_sign": {"agree": 3, "disagree": 0}, "on_each_pair's_order": {"agree": 2, "disagree": 0, "too_close_to_tell": 1}, "mean_difference": 0.163, "mean_absolute_difference_as_percent_of_the_mean_size": 5.1, "mean_absolute_difference_in_changes_between_members_as_percent_of_their_mean_size": 58.1}, "B2GP-PLYP-D3(BJ) against ωB97M-V": {"on_each_member's_sign": {"agree": 3, "disagree": 0}, "on_each_pair's_order": {"agree": 2, "disagree": 0, "too_close_to_tell": 1}, "mean_difference": 0.0333, "mean_absolute_difference_as_percent_of_the_mean_size": 1.4, "mean_absolute_difference_in_changes_between_members_as_percent_of_their_mean_size": 25.6}, "CCSD(T) against ωB97M-V": {"on_each_member's_sign": {"agree": 2, "disagree": 0}, "on_each_pair's_order": {"agree": 0, "disagree": 0, "too_close_to_tell": 1}, "mean_difference": 0.085, "mean_absolute_difference_as_percent_of_the_mean_size": 2.5, "mean_absolute_difference_in_changes_between_members_as_percent_of_their_mean_size": null}}}, {"quantity": "the threshold at 0 K of dissociative ionisation, in eV", "methods_and_checks": ["A threshold is the least energy that an electron has to bring for the parts at rest, with no barrier or resonance calculated, and a negative one means that the step gives out energy. Single points in PySCF, in a triple-zeta basis with diffuse functions (quadruple zeta for CCSD(T)), on ωB97X-D3(BJ) structures, with a shared spin–orbit shift and, unless the value is vertical, zero-point energy. A member may never have been made. Each ion has the lowest form that any start reached. Other isomers weren't searched for, and may lie lower. The check that follows covers only the members that are marked as within it. On 16 measured thresholds of dissociative ionisation (of halomethanes, three hydrides and three carbonyls), ωB97M-V is off by a mean of 0.25 eV (2.1%), which passes the limit of 3% that was set beforehand, as do its trends."], "members": [{"member": "e⁻ + HfF2 → HfF⁺ + F + 2 e⁻", "note": "In ωB97M-V, HfF⁺ is a mixture of spins (⟨S²⟩ is 0.38, against 0.00 for a pure singlet), and no energy is corrected for that.", "ωB97M-V": 13.86, "PBE0-D3(BJ)": 13.7, "r²SCAN-D4": 13.87, "B2GP-PLYP-D3(BJ)": 13.9, "CCSD(T)": 14.02}, {"member": "e⁻ + HfCpF2 → HfCpF⁺ + F + 2 e⁻", "ωB97M-V": 13.22, "PBE0-D3(BJ)": 13.08, "r²SCAN-D4": 13.31, "B2GP-PLYP-D3(BJ)": 13.23, "CCSD(T)": 13.3}, {"member": "e⁻ + HfCp2F2 → HfCp2F⁺ + F + 2 e⁻", "ωB97M-V": 12.06, "PBE0-D3(BJ)": 11.89, "r²SCAN-D4": 12.17, "B2GP-PLYP-D3(BJ)": 12.05}], "agreement": {"margin": 0.05, "all methods": {"on_each_member's_sign": {"agree": 3, "disagree": 0}, "on_each_pair's_order": {"agree": 3, "disagree": 0}}, "PBE0-D3(BJ) against ωB97M-V": {"on_each_member's_sign": {"agree": 3, "disagree": 0}, "on_each_pair's_order": {"agree": 3, "disagree": 0}, "mean_difference": -0.157, "mean_absolute_difference_as_percent_of_the_mean_size": 1.2, "mean_absolute_difference_in_changes_between_members_as_percent_of_their_mean_size": 1.7}, "r²SCAN-D4 against ωB97M-V": {"on_each_member's_sign": {"agree": 3, "disagree": 0}, "on_each_pair's_order": {"agree": 3, "disagree": 0}, "mean_difference": 0.07, "mean_absolute_difference_as_percent_of_the_mean_size": 0.5, "mean_absolute_difference_in_changes_between_members_as_percent_of_their_mean_size": 5.6}, "B2GP-PLYP-D3(BJ) against ωB97M-V": {"on_each_member's_sign": {"agree": 3, "disagree": 0}, "on_each_pair's_order": {"agree": 3, "disagree": 0}, "mean_difference": 0.0133, "mean_absolute_difference_as_percent_of_the_mean_size": 0.2, "mean_absolute_difference_in_changes_between_members_as_percent_of_their_mean_size": 2.8}, "CCSD(T) against ωB97M-V": {"on_each_member's_sign": {"agree": 2, "disagree": 0}, "on_each_pair's_order": {"agree": 1, "disagree": 0}, "mean_difference": 0.12, "mean_absolute_difference_as_percent_of_the_mean_size": 0.9, "mean_absolute_difference_in_changes_between_members_as_percent_of_their_mean_size": 12.5}}}, {"quantity": "the threshold at 0 K of dissociative attachment, with the electron on what remains, in eV", "methods_and_checks": ["A threshold is the least energy that an electron has to bring for the parts at rest, with no barrier or resonance calculated, and a negative one means that the step gives out energy. Single points in PySCF, in a triple-zeta basis with diffuse functions (quadruple zeta for CCSD(T)), on ωB97X-D3(BJ) structures, with a shared spin–orbit shift and, unless the value is vertical, zero-point energy. A member may never have been made. Each ion has the lowest form that any start reached. Other isomers weren't searched for, and may lie lower. Thresholds of attachment aren't checked against measurements."], "members": [{"member": "e⁻ + HfF2 → HfF⁻ + F", "ωB97M-V": 6.72, "PBE0-D3(BJ)": 6.36, "r²SCAN-D4": 6.56, "B2GP-PLYP-D3(BJ)": 6.71, "CCSD(T)": 6.69}, {"member": "e⁻ + HfCpF2 → HfCpF⁻ + F", "ωB97M-V": 6.16, "PBE0-D3(BJ)": 6.12, "r²SCAN-D4": 6.38, "B2GP-PLYP-D3(BJ)": 6.17, "CCSD(T)": 6.06}, {"member": "e⁻ + HfCp2F2 → HfCp2F⁻ + F", "ωB97M-V": 6.16, "PBE0-D3(BJ)": 5.93, "r²SCAN-D4": 6.08, "B2GP-PLYP-D3(BJ)": 6.03}], "agreement": {"margin": 0.05, "all methods": {"on_each_member's_sign": {"agree": 3, "disagree": 0}, "on_each_pair's_order": {"agree": 2, "disagree": 0, "too_close_to_tell": 1}}, "PBE0-D3(BJ) against ωB97M-V": {"on_each_member's_sign": {"agree": 3, "disagree": 0}, "on_each_pair's_order": {"agree": 2, "disagree": 0, "too_close_to_tell": 1}, "mean_difference": -0.21, "mean_absolute_difference_as_percent_of_the_mean_size": 3.3, "mean_absolute_difference_in_changes_between_members_as_percent_of_their_mean_size": 57.1}, "r²SCAN-D4 against ωB97M-V": {"on_each_member's_sign": {"agree": 3, "disagree": 0}, "on_each_pair's_order": {"agree": 2, "disagree": 0, "too_close_to_tell": 1}, "mean_difference": -0.00667, "mean_absolute_difference_as_percent_of_the_mean_size": 2.4, "mean_absolute_difference_in_changes_between_members_as_percent_of_their_mean_size": 67.9}, "B2GP-PLYP-D3(BJ) against ωB97M-V": {"on_each_member's_sign": {"agree": 3, "disagree": 0}, "on_each_pair's_order": {"agree": 2, "disagree": 0, "too_close_to_tell": 1}, "mean_difference": -0.0433, "mean_absolute_difference_as_percent_of_the_mean_size": 0.8, "mean_absolute_difference_in_changes_between_members_as_percent_of_their_mean_size": 25.0}, "CCSD(T) against ωB97M-V": {"on_each_member's_sign": {"agree": 2, "disagree": 0}, "on_each_pair's_order": {"agree": 1, "disagree": 0}, "mean_difference": -0.065, "mean_absolute_difference_as_percent_of_the_mean_size": 1.0, "mean_absolute_difference_in_changes_between_members_as_percent_of_their_mean_size": 12.5}}}]}